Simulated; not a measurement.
{"formula": "TaPd5As", "space_group": "P4/mmm", "property": "electric field gradients and quadrupole couplings", "method": {"name": "r²SCAN", "program": "dft", "known_error": "In our tests on 74 crystals, 83 quadrupole couplings of various elements lay typically 10% from the measured ones, and within 25% four times in five, though small ones can be far off."}, "notes": ["The gradients are for atoms at rest. Vzz is the tensor's principal value of largest size. A coupling is the size of eQVzz/h, for the isotope's tabulated quadrupole moment Q (Stone, IAEA, INDC(NDS)-0833, 2021). A site's number counts its element's sites in the structure's order.", "Spin–orbit coupling is left out, which can move the gradients at and beside Ta. In our tests it moved some heavy elements' by next to nothing, and Bi's in Bi₂Se₃ by over half."], "caution": "Some of these results are doubtful; see the notes after them.", "values": {"sites": {"Ta": {"Vzz_1e21_V_per_m2": 6.39, "asymmetry": 0.0, "isotope": "181Ta", "quadrupole_coupling_size_MHz": 490, "highest_NQR_line_MHz": 105}, "Pd1": {"Vzz_1e21_V_per_m2": null}, "Pd2": {"Vzz_1e21_V_per_m2": null}, "As": {"Vzz_1e21_V_per_m2": 9.09, "asymmetry": 0.0, "Vzz_axis": "along c", "isotope": "75As", "quadrupole_coupling_size_MHz": 68.3, "highest_NQR_line_MHz": 34.2}}}, "structure": {"cell": {"a": 3.996, "c": 7}, "sites": [["Ta", "1a", 0, 0, 0], ["Pd", "1c", 0.5, 0.5, 0], ["Pd", "4i", 0, 0.5, 0.2735], ["As", "1d", 0.5, 0.5, 0.5]], "relaxed_in": "r²SCAN", "starting_structure": "a calculated one from the Alexandria database"}, "ground_state": {"method": "r²SCAN", "program": "dft", "energy_above_hull_meV_per_atom": 46, "magnetic_order": "none"}, "notes_on_the_results": {"notes": ["In 10²¹ V/m², Vzz comes out as −2.29 (asymmetry 0.00) at Pd1 and −5.59 (asymmetry 0.45) at Pd2. That isn't given as a value, since it's what is left of large parts that cancel, on which our codes have disagreed.", "By Löwdin's projections, As's p orbital along the axis of Vzz holds 1.13 electrons, and the two across it 1.29 each on average. These counts move charge from anions to cations, so they compare only between sites with like neighbours, and to about 0.03 electron. In our tests an imbalance of under 0.2 electron followed the gradient poorly.", "At Ta, a coarser mesh of k-points may change the gradient by up to a quarter, or by 0.04 × 10²¹ V/m² where it is small."]}, "run_times": {"this_property": ["r²SCAN single point with electric field gradients (7 atoms, 3,584 k-points): 17 s on 16 vCPUs (AMD EPYC).", "r²SCAN single point with electric field gradients (7 atoms, 1,690 k-points): 14 s on 4 vCPUs (AMD EPYC).", "r²SCAN single point (7 atoms, 810 k-points): 21 s on 4 vCPUs (AMD EPYC).", "Together these used 6.9 vCPU-minutes."]}}